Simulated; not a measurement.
{"material": "amorphous SiO₂/largely crystalline HfO₂ with an oxide layer of Ag, at 10.9×10¹⁴ cations/cm²", "family": "thinner and thicker dipole layers between amorphous silica and largely crystalline hafnia", "design": {"dopant": "Ag", "codopant": null, "share": 50, "cations": 12}, "added_cations_1e14_per_cm2": {"Ag": 10.88}, "method": "Learned potentials made this structure. NEP89 quenched the two films, and PET-MAD relaxed them, and then, with every mass set to 25 u, melted the middle of the stack at 5000 K, held it at 3200 K for 4.5 ps, cooled it to 1400 K in 9 ps and then to 100 K, and relaxed it. r²SCAN at 500 eV (PAW, Γ point, dipole correction) then relaxed it for up to 12 steps, towards 0.12 eV/Å. Atoms tagged 0 stayed where the potentials put them, and those tagged 2 moved as one body. The undoped stacks' and crystalline oxides' values were calculated beforehand in the DFT code, with the same PAW files. A threshold shift is the vacuum step of a blank, which is the same stack with a layer of HfO₂, less this stack's. The blank's layer has as many cations as this one. What HSE06 adds to the blank is taken from a blank with eight. No cell was tested for whether bonds still join the silica to the hafnia.", "check_against_measurements": "At this dose the method failed its check. With La, Al and Y, mean shifts from the blank were 0.37 V off, where predicting no shift gives 0.29, though the three came out in the measured order. From the stack with no layer, which wasn't the check's zero, they were 0.20 V off. The measured values were interpolated or scaled from other doses, and the other elements and quantities are unchecked at this one. No measured shift was compared for Ag.", "limits": "There is no silicon channel, gate metal or fixed charge, and the layer was put at the interface by hand. The potentials have no explicit long-range electrostatics. PET-MAD's energies favour large dipoles more than r²SCAN's do, so it probably exaggerates differences between layers. The slab's free faces can set its gap. The melt's height is fixed by an assumed volume for each oxide, which the added thickness mostly repeats.", "note": "This is one small glass. Its step scatters from glass to glass by 0.6 to 1.2 V, depending on the layer, so only the mean of many is a prediction. A state's shares are as the DFT code divides it among the atoms, and another division would give other shares.", "zero_of_the_shifts": "The blank only adds HfO₂ to HfO₂, which should shift nothing, yet its vacuum step lies 0.41 ± 0.05 V from that of the stack with no layer, for an unknown cause. So the zero of these shifts is unsure by about that much, and those from the blank were mostly more negative than the measured ones.", "threshold_shift_of_all_cells_V": {"mean": -1.134, "standard_error": 0.082, "cells": 111, "mean_from_the_stack_with_no_layer": -0.73}, "r2SCAN": {"vacuum_step_hafnia_less_silica_eV": 0.815, "slab_gap_eV": 1.445, "highest_filled_state_shares": {"O": 0.52, "Si": 0.0, "Hf": 0.04, "Ag": 0.44}, "lowest_empty_state_shares": {"O": 0.4, "Si": 0.02, "Hf": 0.02, "Ag": 0.57}, "threshold_shift_V": -2.685, "largest_force_left_eV_per_angstrom": 0.046, "dopants": {"Ag": {"effective_coordination_number": 2.54, "oxygen_bond_angstrom": 2.225, "share_of_its_oxygens_on_Si": 0.26, "share_of_its_oxygens_on_Hf": 0.68}}, "Si_O_Si_bridges": 46, "oxygens_on_one_Si": 4, "O_O_bonds": 0}, "structure_from_the_learned_potentials": {"cell_angstrom": [10.5, 10.5, 29.0], "elements": "O Si Si O Si Si O O O O O O O O Si Si O Si O O Si O Si O O O O O O O O O Si Si Si Si O Si O O O O O O O O O Si Si Si O O Si O Si Si Si O O Si O Si O O O O O O O O Si O O O O Hf O Hf Hf O O Hf O O Hf O O O O O O O O O Hf O O O O Hf Hf O Hf Hf Hf O O Hf O Hf O O Hf Hf Hf O Hf O Hf Hf O Hf O O O O O O O O O O O O Hf O O Hf O O Hf Hf O O Ag Ag O Ag Ag Ag Ag O O O O Ag Ag O Ag Ag Ag Ag", "tags": "001111010100100111101010100001111000001110011111100001000101111000001001212112212111211222221112121212211222212222211212111111122121111222211212111111111111111111", "positions_angstrom": [[3.792, 8.636, 7.597], [7.759, 6.128, 5.864], [9.99, 1.217, 9.428], [5.6, 9.265, 12.401], [0.15, 8.688, 8.902], [2.069, 9.545, 11.099], [2.529, 9.743, 5.668], [4.075, 5.248, 9.826], [0.84, 8.974, 7.471], [9.708, 7.361, 8.945], [9.82, 1.981, 7.999], [0.315, 0.647, 5.979], [1.288, 8.458, 10.073], [5.934, 2.507, 5.573], [5.158, 8.145, 8.338], [5.913, 0.173, 13.178], [7.599, 3.211, 11.606], [3.157, 1.219, 9.015], [4.822, 1.335, 12.861], [5.305, 6.587, 7.956], [1.799, 2.845, 10.922], [7.894, 6.068, 7.475], [4.956, 5.296, 11.216], [7.062, 10.428, 5.528], [6.633, 3.321, 9.233], [6.581, 5.103, 5.416], [7.075, 1.338, 7.726], [5.059, 8.904, 5.29], [7.426, 7.683, 5.455], [5.123, 8.352, 9.941], [3.167, 8.568, 11.772], [6.19, 1.138, 10.364], [7.435, 4.206, 10.314], [0.003, 4.905, 6.003], [1.467, 10.311, 6.752], [2.9, 5.617, 5.797], [6.392, 8.9, 7.595], [5.436, 4.038, 5.881], [4.638, 3.969, 12.064], [4.768, 6.69, 12.03], [8.705, 1.382, 10.343], [0.161, 3.307, 5.849], [8.515, 2.015, 5.677], [6.51, 5.424, 10.793], [0.677, 1.772, 10.388], [1.151, 4.287, 11.131], [2.921, 2.668, 9.73], [7.462, 1.609, 11.279], [6.079, 1.816, 8.885], [7.073, 1.446, 6.107], [10.377, 5.223, 7.602], [4.625, 1.343, 8.305], [3.629, 8.592, 5.961], [8.773, 4.901, 9.703], [6.535, 8.962, 5.956], [9.963, 1.967, 6.379], [4.356, 5.309, 8.22], [2.524, 2.436, 12.365], [9.2, 5.596, 5.282], [4.022, 2.76, 13.013], [2.925, 0.086, 10.172], [4.721, 8.245, 11.517], [9.992, 10.105, 9.256], [1.372, 5.433, 5.329], [4.016, 4.548, 5.21], [2.956, 5.472, 7.422], [5.168, 4.098, 7.496], [2.117, 0.875, 7.826], [7.37, 0.744, 12.631], [3.246, 7.139, 5.389], [9.157, 5.873, 8.454], [7.937, 6.129, 19.573], [4.212, 7.387, 23.79], [9.369, 3.624, 17.923], [0.714, 10.201, 23.745], [7.588, 2.616, 18.219], [3.887, 3.035, 17.535], [0.714, 3.581, 22.255], [4.214, 8.833, 22.268], [2.982, 5.664, 18.496], [5.966, 4.996, 21.774], [6.069, 4.93, 19.749], [7.638, 9.096, 20.056], [6.733, 2.432, 16.251], [4.213, 3.58, 22.258], [9.167, 8.787, 18.044], [0.034, 6.403, 18.534], [5.965, 10.246, 21.784], [0.713, 4.947, 23.73], [7.711, 10.2, 23.745], [7.716, 4.948, 23.73], [2.464, 4.995, 21.774], [7.73, 3.66, 20.076], [0.766, 3.918, 20.101], [2.469, 10.214, 19.397], [7.711, 2.143, 23.786], [7.72, 7.0, 16.484], [7.711, 7.388, 23.789], [1.101, 10.04, 12.264], [5.962, 6.243, 23.36], [5.037, 3.818, 16.318], [4.211, 2.141, 23.788], [0.714, 8.834, 22.271], [9.63, 4.92, 19.487], [4.105, 7.095, 17.855], [2.464, 2.466, 21.973], [9.464, 7.72, 21.979], [7.713, 8.834, 22.269], [9.462, 10.247, 21.789], [7.482, 7.62, 18.344], [5.962, 7.72, 21.978], [2.462, 10.247, 21.786], [9.462, 6.241, 23.36], [9.462, 0.999, 23.37], [2.463, 6.242, 23.36], [8.564, 5.251, 13.841], [0.63, 8.122, 17.763], [0.713, 2.143, 23.785], [9.448, 10.025, 19.625], [5.962, 0.995, 23.367], [4.108, 0.385, 18.54], [0.384, 1.879, 17.721], [0.834, 7.636, 15.832], [6.619, 1.223, 19.136], [2.623, 8.458, 18.035], [5.553, 6.724, 19.121], [4.561, 5.883, 16.233], [9.462, 2.468, 21.975], [4.217, 10.199, 23.742], [4.114, 3.247, 14.527], [4.214, 4.946, 23.731], [4.065, 9.031, 20.227], [0.792, 10.293, 17.95], [0.672, 9.055, 20.105], [5.678, 10.059, 19.531], [9.464, 4.995, 21.773], [5.961, 2.467, 21.974], [7.712, 3.582, 22.256], [2.464, 7.721, 21.978], [4.366, 3.807, 20.123], [2.61, 3.714, 19.05], [2.463, 0.998, 23.368], [5.86, 8.828, 17.896], [0.713, 7.387, 23.789], [0.104, 3.758, 15.277], [0.671, 1.02, 13.861], [10.364, 1.527, 15.761], [8.357, 0.775, 15.278], [7.077, 8.698, 15.488], [5.013, 0.628, 16.603], [1.546, 6.288, 10.534], [6.144, 10.422, 14.744], [1.421, 3.552, 17.286], [6.339, 4.256, 17.894], [1.851, 1.696, 19.202], [1.942, 5.522, 16.264], [10.153, 4.651, 12.619], [9.223, 1.288, 18.773], [6.448, 6.044, 14.791], [0.982, 8.756, 14.04], [9.828, 6.414, 15.015], [7.831, 3.657, 14.936]]}, "structure_after_r2SCAN": {"cell_angstrom": [10.5, 10.5, 29.0], "elements": "O Si Si O Si Si O O O O O O O O Si Si O Si O O Si O Si O O O O O O O O O Si Si Si Si O Si O O O O O O O O O Si Si Si O O Si O Si Si Si O O Si O Si O O O O O O O O Si O O O O Hf O Hf Hf O O Hf O O Hf O O O O O O O O O Hf O O O O Hf Hf O Hf Hf Hf O O Hf O Hf O O Hf Hf Hf O Hf O Hf Hf O Hf O O O O O O O O O O O O Hf O O Hf O O Hf Hf O O Ag Ag O Ag Ag Ag Ag O O O O Ag Ag O Ag Ag Ag Ag", "tags": "001111010100100111101010100001111000001110011111100001000101111000001001212112212111211222221112121212211222212222211212111111122121111222211212111111111111111111", "positions_angstrom": [[3.792, 8.636, 7.597], [7.759, 6.128, 5.864], [9.96, 1.206, 9.43], [5.602, 9.26, 12.348], [0.142, 8.689, 8.897], [2.08, 9.56, 11.059], [2.529, 9.743, 5.668], [4.034, 5.283, 9.804], [0.84, 8.974, 7.471], [9.698, 7.365, 8.933], [9.82, 1.981, 7.999], [0.315, 0.647, 5.979], [1.306, 8.471, 10.032], [5.934, 2.507, 5.573], [5.158, 8.145, 8.338], [5.813, 0.184, 13.143], [7.57, 3.212, 11.577], [3.154, 1.237, 9.005], [4.722, 1.303, 12.703], [5.305, 6.587, 7.956], [1.752, 2.888, 10.828], [7.894, 6.068, 7.475], [4.954, 5.296, 11.165], [7.062, 10.428, 5.528], [6.646, 3.318, 9.204], [6.581, 5.103, 5.416], [7.075, 1.338, 7.726], [5.059, 8.904, 5.29], [7.426, 7.683, 5.455], [5.113, 8.348, 9.928], [3.156, 8.569, 11.743], [6.195, 1.126, 10.339], [7.424, 4.213, 10.298], [0.003, 4.905, 6.003], [1.467, 10.311, 6.752], [2.9, 5.617, 5.797], [6.392, 8.9, 7.595], [5.436, 4.038, 5.881], [4.665, 3.916, 11.907], [4.752, 6.676, 12.001], [8.703, 1.356, 10.378], [0.161, 3.307, 5.849], [8.515, 2.015, 5.677], [6.488, 5.447, 10.693], [0.668, 1.766, 10.333], [1.072, 4.317, 10.972], [2.882, 2.706, 9.64], [7.44, 1.602, 11.29], [6.077, 1.818, 8.883], [7.073, 1.446, 6.107], [10.377, 5.223, 7.602], [4.625, 1.343, 8.305], [3.629, 8.592, 5.961], [8.772, 4.893, 9.686], [6.535, 8.962, 5.956], [9.963, 1.967, 6.379], [4.356, 5.309, 8.22], [2.474, 2.488, 12.241], [9.2, 5.596, 5.282], [3.975, 2.75, 12.864], [2.95, 0.098, 10.15], [4.71, 8.238, 11.504], [9.957, 10.097, 9.228], [1.372, 5.433, 5.329], [4.016, 4.548, 5.21], [2.956, 5.472, 7.422], [5.168, 4.098, 7.496], [2.117, 0.875, 7.826], [7.292, 0.759, 12.643], [3.246, 7.139, 5.389], [9.157, 5.873, 8.454], [7.96, 5.976, 19.224], [4.234, 7.181, 23.4], [9.39, 3.583, 17.505], [0.736, 9.995, 23.355], [7.644, 2.538, 17.783], [3.949, 3.047, 17.212], [0.736, 3.375, 21.865], [4.236, 8.627, 21.878], [2.997, 5.656, 18.276], [5.988, 4.79, 21.384], [6.091, 4.8, 19.392], [7.666, 8.959, 19.7], [6.807, 2.582, 15.74], [4.235, 3.374, 21.868], [9.159, 8.692, 17.7], [0.079, 6.306, 18.291], [5.988, 10.04, 21.394], [0.735, 4.741, 23.34], [7.734, 9.994, 23.355], [7.738, 4.742, 23.34], [2.486, 4.789, 21.384], [7.714, 3.459, 19.678], [0.747, 3.714, 19.701], [2.474, 10.124, 19.129], [7.733, 1.937, 23.396], [7.73, 6.976, 16.156], [7.733, 7.182, 23.399], [1.063, 10.049, 12.166], [5.985, 6.037, 22.97], [5.054, 3.952, 16.022], [4.234, 1.935, 23.398], [0.736, 8.629, 21.881], [9.638, 4.801, 19.153], [4.106, 7.163, 17.701], [2.486, 2.26, 21.583], [9.486, 7.514, 21.589], [7.736, 8.628, 21.879], [9.484, 10.041, 21.399], [7.474, 7.504, 18.049], [5.985, 7.514, 21.587], [2.485, 10.041, 21.396], [9.485, 6.036, 22.97], [9.484, 0.793, 22.979], [2.485, 6.036, 22.97], [8.255, 5.579, 13.31], [0.604, 8.062, 17.542], [0.736, 1.937, 23.395], [9.456, 9.974, 19.255], [5.985, 0.79, 22.977], [4.162, 0.452, 18.511], [0.407, 1.87, 17.55], [0.766, 7.491, 15.605], [6.806, 0.835, 18.229], [2.596, 8.531, 17.651], [5.618, 6.602, 18.835], [4.612, 5.987, 16.042], [9.485, 2.262, 21.585], [4.24, 9.993, 23.352], [4.059, 3.292, 14.338], [4.237, 4.74, 23.341], [4.105, 8.76, 19.773], [0.684, 10.262, 17.748], [0.663, 8.88, 19.733], [5.722, 9.964, 19.19], [9.486, 4.789, 21.383], [5.984, 2.261, 21.584], [7.734, 3.376, 21.866], [2.486, 7.515, 21.588], [4.431, 3.624, 19.759], [2.662, 3.685, 18.759], [2.485, 0.792, 22.978], [5.806, 8.689, 17.586], [0.736, 7.181, 23.399], [-0.105, 3.731, 15.04], [0.54, 0.835, 13.802], [10.311, 1.523, 15.596], [8.266, 0.821, 15.157], [7.008, 8.78, 15.346], [4.749, 0.904, 16.416], [1.503, 6.348, 10.669], [5.894, 10.436, 14.705], [1.487, 3.489, 17.0], [6.41, 4.179, 17.542], [1.942, 1.614, 18.876], [1.564, 5.475, 16.209], [10.036, 4.832, 12.428], [9.283, 1.342, 18.659], [6.251, 6.278, 14.444], [0.89, 8.597, 13.828], [9.612, 6.434, 14.72], [7.72, 3.938, 14.448]]}, "run_times": ["melt and quench of 2 cells with the learned potential PET-MAD, 64 runs (162 atoms): 2,714 to 6,648 s each on 4 vCPUs (AMD EPYC, Intel Xeon).", "r²SCAN relaxation, 126 runs (162 atoms): 126 to 1,139 s each on 16 vCPUs (AMD EPYC, Intel Xeon).", "HSE06 single point, 3 runs (162 atoms): 479 to 527 s each on 16 vCPUs (AMD EPYC)."]}